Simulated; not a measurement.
{"formula": "Cr(SO4)2", "space_group": "P1", "property": "effective masses", "method": {"name": "r²SCAN+U without spin–orbit coupling or phonons, as the bare bands' conductivity masses, averaged over each edge's carriers at 300 K", "program": "The DFT code and BoltzTraP2 26.3.1"}, "notes": ["A carrier's mass is the harmonic mean over directions.", "The distance to the next band is the least at one k-point, among the states within 0.1 eV of the edge.", "A density-of-states mass is that of one band with both spins which would hold as many carriers.", "The moments are held in their order, which a real crystal may have lost at 300 K. Another order, even of nearly the same energy, can halve or double a heavy mass.", "These masses can depend strongly on the U, and with the same U two codes differed by a quarter in one of our tests. Real carriers in such a crystal may hop as small polarons, which are left out.", "Coordinates of k are in the reciprocal axes of the conventional cell.", "The remaining notes are on the crystal's structure and ground state.", "In our tests on oxides, the gap in r²SCAN with a U missed measured ones by 0.5 eV on average, and was about as often too wide as too narrow.", "r²SCAN+U can choose the wrong magnetic order, or give one to a crystal that really has none.", "With a U, an order of the d orbitals can distort a crystal far more than it really does."], "caution": "Some of these results are doubtful; see the notes after them.", "values": {"electron_mass_mₑ": 12, "electron_masses_by_direction_mₑ": {"at 2° from [110]": 5.3, "at 12° from [1−1−1]": 25, "at 17° from the normal to the ab plane": 39}, "electron_density_of_states_mass_mₑ": 6.4, "effective_density_of_conduction_states_at_300_K_per_cm3": 4.1e+20, "conduction_bottom_at": "zone-boundary point k = (0, 0, 0.5)", "distance_to_the_next_conduction_band_of_its_spin_eV": 0.01, "distance_to_the_conduction_bottom_of_the_other_spin_eV": 2.45, "hole_mass_mₑ": 10, "hole_masses_by_direction_mₑ": {"at 21° from the normal to the bc plane": 5.7, "at 12° from c": 16, "at 17° from the normal to the ac plane": 19}, "hole_density_of_states_mass_mₑ": 5.4, "effective_density_of_valence_states_at_300_K_per_cm3": 3.1e+20, "valence_top_at": "zone-boundary point k = (0, 0.5, 0)", "distance_to_the_next_valence_band_of_its_spin_eV": 0.01, "distance_to_the_valence_top_of_the_other_spin_eV": 0.39}, "structure": {"cell": {"a": 8.047, "b": 8.139, "c": 8.737, "alpha": 91.03, "beta": 116.88, "gamma": 119.6}, "sites": [["Cr", "1a", 0, 0, 0], ["Cr", "1a", 0.01, 0.5042, 0.5197], ["Cr", "1a", 0.4212, 0.6998, 0.1294], ["S", "1a", 0.1999, 0.316, 0.8196], ["S", "1a", 0.2258, 0.4033, 0.3225], ["S", "1a", 0.4956, 0.8779, 0.8278], ["S", "1a", 0.4989, 0.0959, 0.3106], ["S", "1a", 0.9229, 0.811, 0.3213], ["S", "1a", 0.9315, 0.6092, 0.8175], ["O", "1a", 0.027, 0.3391, 0.6757], ["O", "1a", 0.0638, 0.986, 0.4722], ["O", "1a", 0.0709, 0.2343, 0.1529], ["O", "1a", 0.077, 0.1112, 0.8253], ["O", "1a", 0.0776, 0.3789, 0.3912], ["O", "1a", 0.1637, 0.7019, 0.9792], ["O", "1a", 0.2755, 0.4397, 1], ["O", "1a", 0.2887, 0.5919, 0.2707], ["O", "1a", 0.3114, 0.0738, 0.1416], ["O", "1a", 0.3254, 0.7108, 0.6526], ["O", "1a", 0.3876, 0.374, 0.8034], ["O", "1a", 0.4196, 0.4097, 0.451], ["O", "1a", 0.4338, 0.0096, 0.8463], ["O", "1a", 0.4518, 0.0471, 0.4481], ["O", "1a", 0.5222, 0.7764, 0.973], ["O", "1a", 0.5636, 0.9669, 0.2595], ["O", "1a", 0.6818, 0.7102, 0.2812], ["O", "1a", 0.6936, 0.3038, 0.3624], ["O", "1a", 0.7128, 0.9704, 0.8389], ["O", "1a", 0.7799, 0.408, 0.7947], ["O", "1a", 0.8634, 0.7428, 0.8358], ["O", "1a", 0.9203, 0.8439, 0.1555], ["O", "1a", 0.9639, 0.6362, 0.6574], ["O", "1a", 0.9696, 0.6557, 0.3502]], "relaxed_in": "r²SCAN+U (U = 1 eV on Cr)", "starting_structure": "a calculated one from the Materials Project"}, "ground_state": {"method": "r²SCAN+U", "program": "dft", "energy_above_hull_meV_per_atom": 79, "magnetic_order": "ferromagnetic"}, "notes_on_the_results": {"notes": ["HSE06 puts the conduction bottom at Γ, so the electrons' masses may differ from these.", "The gap of these bands, 0.14 eV, is well under HSE06's, 0.55, but HSE06 can overstate the gaps of such compounds, so either may be the nearer.", "The real crystal may be a metal, without these band edges.", "The remaining notes are on the crystal's structure and ground state.", "The crystal's relaxation began in space group R3 with 33 atoms in the primitive cell, and didn't keep that symmetry."], "on_the_method": {"known_error": "We have no test on magnets or on bands as narrow as its electrons' and holes', whose masses depend strongly on the functional and the U, and whose real carriers often hop as small polarons."}}, "run_times": {"this_property": ["r²SCAN+U single point with band energies, 5 runs (33 atoms, 120 k-points, spin-polarised): from 84 s (bands at 1 k-point) to 4.0 min (bands at 320 k-points) on 16 vCPUs (AMD EPYC), summing to 14 min.", "BoltzTraP2, band interpolation and Boltzmann transport (33 atoms, 15 bands, 325 irreducible k-points): 6 s on 4 vCPUs (AMD EPYC).", "Together these used 3.8 vCPU-hours."]}}